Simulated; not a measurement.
{"formula": "AgCoPaO4", "space_group": "Imma", "property": "altermagnetism and spin splitting", "method": {"name": "r²SCAN+U (U = 2.3 eV on Co)", "program": "dft", "known_error": "Its classing of a given order agreed with a second analysis for all 137 antiferromagnets in our tests, so it is as sure as the calculated order and structure."}, "notes": ["These values belong to the calculated collinear order, which may well not be the real one, and another order would have others.", "The values leave out spin–orbit coupling.", "The remaining notes are on the crystal's structure and ground state.", "Few compounds of Pa have been made, so a missing competing phase is likelier than usual.", "In our tests on oxides, the gap in r²SCAN with a U missed measured ones by 0.5 eV on average, and was about as often too wide as too narrow.", "r²SCAN+U can choose the wrong magnetic order, or give one to a crystal that really has none."], "values": {"is_altermagnet": false, "largest_spin_moment_within_a_sphere_μB": 2.6, "best_other_order_less_best_altermagnet_meV_per_magnetic_atom": -1.8}, "structure": {"cell": {"a": 6.079, "b": 7.135, "c": 9.083}, "sites": [["Ag", "4e", 0, 0.25, 0.6742], ["Co", "4c", 0.25, 0.25, 0.25], ["Pa", "4a", 0, 0, 0], ["O", "8h", 0, 0.0475, 0.2323], ["O", "8i", 0.2186, 0.25, 0.0074]], "relaxed_in": "r²SCAN+U (U = 2.3 eV on Co)", "starting_structure": "a calculated one from the Alexandria database"}, "ground_state": {"method": "r²SCAN+U", "program": "dft", "energy_above_hull_meV_per_atom": 156, "magnetic_order": "antiferromagnetic"}, "notes_on_the_results": {"notes": ["In the calculated order, spins are opposed in all of the Co–Co pairs at 3.04 Å. The real crystal's pattern can be another.", "It isn't an altermagnet, since a translation takes one spin's atoms to the other's, which makes the two spins' bands the same at every k-point. Of the orders that were searched, the best altermagnet lies 1.8 meV per Co higher. That compares the best order of each sort on the structure and k-points of the search's rougher runs, and so leaves out what each gains by relaxing."]}}